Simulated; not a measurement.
{"material": "amorphous Ta₉₅Ba₅ oxide", "family": "optical oxide films and glasses", "design": {"base": "Ta", "second": "Ba", "second_percent": 5, "third": null, "third_percent": 0, "fourth": null, "fourth_percent": 0}, "nominal_atomic_percent": {"Ba": 1.46, "O": 70.8, "Ta": 27.74}, "method": "One cell of this glass, which learned potentials quenched from the melt and DFT then relaxed. One cell's values scatter about the glass's. Springs kept the hot anions from pairing. So fast a quench leaves more disorder than a real glass has, and the composition may really crystallise or unmix. VASP then calculated the cells in r²SCAN+rVV10 at one k-point, without spin. A cell counts as relaxed if no force is over 0.15 eV/Å. A learned potential proposes how the ions follow a strain or a field, and directions in which it slides are pinned. That can leave one cell's modulus a fifth too high. The moduli are Voigt's averages, an upper bound. Neighbours are counted within 1.32 times the cation's usual distance to its three nearest anions, and their means are over the cations. The mean bond length averages each kind of bond's median. The formation energy is from the elements' crystals and molecules, whose runs had their own cutoff and k-meshes, with no correction. The electrons' responses are plain r²SCAN's. The spectrum is of independent electrons on a finer mesh, with the empty bands raised by HSE06's shift. Tauc's line is fitted where α is 30,000 to 200,000 per cm, and no gap is given where it ends well below the cells' lowest transitions. The index is at 633 nm, from ε∞ in a finite field, with that spectrum's dispersion.", "check_against_measurements": {"summary": "Against measurements on dense films and bulk glasses of oxides and oxynitrides, this method's mean error, and its root-mean-square error in a change, were: density 1% low and 5% (45 cases); Young's modulus 18% low and 21% (29 cases); index 1% high and 3% (34 cases); dielectric constant κ 3% low and 37% (76 cases); Tauc gap 13% low and 23% (31 cases, and 1 with no value). Over amorphous materials of all sorts, they were 1% high and 2% for 50 bond lengths, and 1% high and 13% for 53 coordination numbers. No formation energy or thermal conductivity was compared.", "properties": {"density": {"bar": "met", "least_change_taken_as_resolved": "12%"}, "Young's modulus": {"bar": "missed, with an error in a change of 21% (23% among films), against a bar of 11% and 64% for predicting no change", "least_change_taken_as_resolved": "26%"}, "refractive index": {"bar": "missed, with an error in a change of 4.1% among films, against a bar of 3.5% and 19% for predicting no change", "least_change_taken_as_resolved": "7%"}, "dielectric constant κ": {"bar": "missed, with an error in a change of 37% (45% among films), against a bar of 15% and 90% for predicting no change", "least_change_taken_as_resolved": "57%"}, "Tauc gap": {"bar": "missed, with an error in a change of 23%, against a bar of 9% and 39% for predicting no change", "least_change_taken_as_resolved": "26%"}, "mean bond length": {"bar": "missed, with an error in a change of 2.7% among films, against a bar of 2% and 22% for predicting no change", "least_change_taken_as_resolved": "4%"}, "mean coordination number": {"bar": "missed, with an error in a change of 13% (15% among films), against a bar of 10% and 69% for predicting no change", "least_change_taken_as_resolved": "17%"}}}, "atoms_in_the_cell": {"Ba": 1, "O": 71, "Ta": 28}, "density_g_per_cm3": 7.281, "youngs_modulus_gpa": 73.902, "mean_coordination": 6.069, "mean_bond_length_angstrom": 2.021, "formation_energy_ev_per_atom": -3.022, "static_dielectric_constant": 19.619, "refractive_index": 2.072, "tauc_gap_ev": 4.61, "bulk_modulus_gpa": 78.89, "shear_modulus_gpa": 27.496, "electronic_dielectric_constant": 4.117, "hse06_gap_between_levels_at_gamma_ev": 4.471, "failures": [], "structure_from_the_learned_potential": {"cubic_cell_side_angstrom": 11.312, "positions_angstrom": {"Ba": [[3.061, 3.24, 4.65]], "O": [[3.16, 0.082, 7.926], [7.098, 6.933, 7.641], [0.796, 6.982, 6.597], [6.204, 11.078, 3.578], [6.528, 1.853, 1.652], [9.734, 11.103, 8.085], [1.607, 0.387, 1.193], [2.099, 5.844, 3.166], [5.477, 10.147, 8.707], [10.785, 5.776, 3.511], [10.048, 8.058, 7.784], [6.689, 5.875, 0.368], [7.456, 0.501, 6.715], [2.452, 5.214, 8.175], [3.21, 3.746, 1.785], [0.86, 9.403, 0.514], [4.347, 9.978, 10.865], [6.22, 2.527, 4.235], [6.302, 8.458, 1.076], [8.812, 5.811, 9.081], [5.351, 1.369, 9.405], [9.707, 3.56, 1.83], [4.878, 11.251, 5.944], [2.896, 6.551, 5.351], [10.179, 4.987, 6.986], [3.745, 9.447, 4.08], [9.354, 5.838, 0.806], [8.693, 1.324, 4.619], [7.909, 6.664, 2.836], [10.645, 1.345, 0.149], [5.309, 7.445, 10.036], [9.724, 10.528, 10.777], [9.402, 2.497, 7.322], [0.269, 9.714, 9.437], [10.326, 7.768, 10.433], [1.718, 2.753, 10.972], [3.132, 5.028, 10.625], [2.065, 0.229, 10.036], [7.878, 8.857, 10.009], [7.939, 2.096, 10.693], [2.556, 0.401, 5.046], [4.462, 6.87, 7.22], [11.199, 1.638, 5.894], [0.85, 4.416, 5.451], [5.828, 4.971, 2.994], [9.773, 10.262, 5.509], [5.834, 6.276, 5.22], [5.2, 4.07, 6.081], [8.713, 0.516, 2.087], [4.988, 7.545, 3.299], [1.9, 7.17, 0.482], [7.609, 4.905, 6.35], [6.953, 11.016, 11.201], [0.767, 9.866, 6.693], [9.306, 7.309, 5.56], [10.754, 3.972, 10.32], [4.112, 1.253, 0.158], [0.862, 4.838, 0.764], [2.281, 7.998, 8.994], [5.464, 3.726, 11.179], [5.476, 4.867, 8.91], [3.736, 1.254, 2.925], [0.948, 3.185, 8.261], [5.945, 8.909, 5.785], [4.365, 6.257, 1.112], [7.93, 9.458, 7.67], [8.346, 4.231, 3.954], [1.012, 2.561, 2.293], [3.253, 8.795, 6.478], [0.356, 8.069, 4.422], [0.594, 6.081, 9.726]], "Ta": [[4.328, 11.153, 4.166], [11.078, 3.298, 6.815], [10.667, 8.709, 5.906], [5.854, 5.557, 7.218], [9.251, 5.289, 2.674], [6.026, 2.03, 11.124], [2.555, 5.577, 1.367], [2.514, 6.914, 7.466], [6.537, 4.385, 4.601], [9.375, 0.798, 6.389], [3.979, 0.076, 9.699], [8.825, 6.306, 7.092], [7.322, 1.218, 3.333], [10.03, 5.813, 10.406], [9.443, 9.455, 9.011], [6.416, 10.282, 7.053], [5.129, 5.618, 10.647], [8.604, 0.542, 0.246], [11.231, 3.062, 0.896], [1.496, 4.303, 9.791], [0.94, 8.073, 10.406], [2.484, 10.504, 6.481], [4.59, 7.765, 5.127], [0.548, 11.05, 11.001], [2.756, 1.876, 1.395], [6.108, 9.089, 10.64], [6.174, 6.755, 2.044], [1.001, 6.238, 4.708]]}}, "structure_relaxed_by_dft": {"cubic_cell_side_angstrom": 11.308, "positions_angstrom": {"Ba": [[3.079, 3.521, 4.516]], "O": [[3.288, 10.783, 7.883], [7.166, 6.921, 7.652], [0.75, 7.009, 6.532], [6.365, 0.003, 3.547], [6.509, 1.947, 1.593], [9.874, 11.057, 8.149], [1.588, 0.433, 1.069], [1.909, 5.847, 3.086], [5.648, 10.032, 8.85], [10.519, 5.539, 3.637], [10.128, 8.027, 7.752], [6.558, 5.697, 0.585], [7.604, 0.547, 7.093], [2.425, 5.153, 8.115], [3.156, 3.778, 1.674], [0.937, 9.439, 0.406], [4.351, 9.875, 10.909], [5.901, 2.445, 4.28], [6.38, 8.298, 1.198], [8.869, 5.843, 9.115], [5.284, 1.239, 9.341], [9.654, 3.484, 1.634], [5.277, 0.216, 6.152], [2.821, 6.337, 5.322], [10.201, 4.964, 7.011], [3.833, 10.014, 4.492], [9.297, 5.941, 0.923], [8.614, 1.287, 4.782], [7.562, 6.144, 3.159], [10.633, 1.335, 11.301], [5.395, 7.375, 10.135], [9.748, 10.465, 10.794], [9.457, 2.496, 7.388], [0.314, 9.685, 9.344], [10.347, 7.772, 10.417], [1.708, 2.785, 10.921], [3.098, 5.073, 10.587], [2.089, 0.287, 9.881], [7.901, 8.814, 10.075], [7.9, 1.98, 10.578], [2.934, 0.93, 5.402], [4.466, 6.885, 7.212], [11.202, 1.593, 5.892], [0.784, 4.375, 5.43], [5.296, 4.941, 3.159], [9.693, 10.238, 5.547], [5.796, 6.353, 5.224], [5.251, 4.089, 6.076], [8.784, 0.738, 2.073], [4.778, 7.743, 3.332], [1.882, 7.193, 0.444], [7.659, 4.987, 6.148], [6.95, 10.956, 0.016], [0.86, 9.985, 6.298], [9.295, 7.331, 5.535], [10.738, 3.977, 10.22], [4.125, 1.159, 0.171], [0.735, 4.88, 0.705], [2.306, 7.936, 8.913], [5.39, 3.628, 11.015], [5.502, 4.947, 8.885], [3.677, 1.344, 2.938], [0.997, 3.093, 8.242], [5.941, 8.982, 5.89], [4.267, 6.31, 1.129], [8.038, 9.409, 7.709], [7.992, 3.638, 3.541], [0.991, 2.562, 2.236], [3.088, 8.608, 6.289], [0.229, 7.987, 4.312], [0.574, 6.083, 9.685]], "Ta": [[4.696, 0.404, 4.38], [11.119, 3.254, 6.802], [10.68, 8.725, 5.872], [5.898, 5.608, 7.18], [9.094, 5.074, 2.606], [5.992, 1.93, 11.085], [2.448, 5.581, 1.31], [2.5, 6.858, 7.357], [6.418, 4.416, 4.54], [9.43, 0.764, 6.511], [3.98, 11.217, 9.653], [8.896, 6.313, 7.062], [7.477, 1.557, 3.328], [10.042, 5.814, 10.473], [9.477, 9.385, 9.035], [6.498, 10.332, 7.19], [5.088, 5.54, 10.667], [8.623, 0.525, 0.232], [11.258, 3.013, 0.79], [1.478, 4.302, 9.696], [0.983, 8.064, 10.317], [2.632, 10.52, 6.182], [4.598, 7.878, 5.197], [0.571, 11.058, 10.862], [2.779, 1.869, 1.369], [6.155, 9.025, 10.751], [5.935, 6.679, 2.162], [0.891, 6.195, 4.679]]}}, "run_times": ["melt and quench on the learned potential PET-MAD-S 1.6 (with VASP's single points, to correct its pressure), 6 runs (100 to 102 atoms): 6,883 to 10,489 s each on 4 vCPUs (AMD EPYC).", "r²SCAN+rVV10 relaxation in VASP, 6 runs (100 to 102 atoms): 596 to 3,387 s each on 16 vCPUs (AMD EPYC, Intel Xeon).", "r²SCAN response to a field in VASP, 4 runs (100 to 102 atoms): 1,841 to 3,462 s each on 16 vCPUs (AMD EPYC, Intel Xeon).", "r²SCAN response to a field in VASP (again, by damped steps, as the Born charges had missed their sum rule), 2 runs (100 atoms): 2,105 to 2,565 s each on 16 vCPUs (Intel Xeon).", "r²SCAN+rVV10 force constants in VASP, 4 runs (100 to 102 atoms): 542 to 910 s each on 16 vCPUs (AMD EPYC, Intel Xeon).", "r²SCAN+rVV10 elastic constants in VASP, 6 runs (100 to 102 atoms): 1,040 to 1,909 s each on 16 vCPUs (AMD EPYC, Intel Xeon).", "HSE06 levels in VASP, 4 runs (100 to 102 atoms): 257 to 467 s each on 16 vCPUs (AMD EPYC, Intel Xeon).", "r²SCAN optical spectrum in VASP, 4 runs (100 to 102 atoms): 579 to 1,346 s each on 16 vCPUs (AMD EPYC, Intel Xeon)."]}